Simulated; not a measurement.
{"material": "amorphous SiO₂/largely crystalline HfO₂ with an oxide layer of 75% Sn and 25% Ti", "family": "dipole layers between amorphous silica and largely crystalline hafnia", "design": {"dopant": "Ti", "codopant": "Sn", "share": 75}, "added_cations_1e14_per_cm2": {"Sn": 5.44, "Ti": 1.81}, "method": "Learned potentials made this structure. NEP89 quenched the two films, and PET-MAD relaxed them, and then, with every mass set to 25 u, melted the middle of the stack at 5000 K, held it at 3200 K for 4.5 ps, cooled it to 1400 K in 9 ps and then to 100 K, and relaxed it. r²SCAN in our DFT code at 500 eV (PAW, Γ point, dipole correction) then relaxed it for up to 12 steps, towards 0.12 eV/Å. Atoms tagged 0 stayed where the potentials put them, and those tagged 2 moved as one body. The undoped stacks' and crystalline oxides' values were calculated beforehand in our DFT code, with the same PAW files. A threshold shift is the vacuum step of a blank, which is the same stack with a layer of HfO₂, less this stack's.", "check_against_measurements": {"summary": "This method missed its check against measured shifts twice. At first, against the stack with no layer, only three of La, Al, Y, Mg and Sc had the right sign, where four were asked. The blank was brought in after that, and Ti, Ta, Sr and three lanthanides were tried, the last with Y standing in for them in the melt. Differences between layers were then 0.32 V off (root mean square), where 0.25 was allowed and predicting no change gives 0.44. Against the blank, ten of the 11 shifts were too negative, and two of the three measured as positive weren't reproduced. The most negative shift was about twice the largest reported for it, and for the four new elements with negative measured shifts, differences were no better than predicting none. So the check supports a large change's direction, and not its size. Most measured doses are unknown, and two values are inferred from abstracts. The other elements, and the gap, thickness and energy, are unchecked.", "properties": {"threshold shift": {"bar": "missed, with differences between layers 0.32 V off, where 0.25 was allowed and predicting no change gives 0.44, and two of three measured positive shifts not reproduced", "least_change_taken_as_resolved": "0.75 V"}}}, "limits": "There is no silicon channel, gate metal or fixed charge, and the layer was put at the interface by hand. The potentials have no explicit long-range electrostatics. PET-MAD's energies favour large dipoles more than r²SCAN's do, so it probably exaggerates differences between layers. The slab's free faces can set its gap. The melt's height is fixed by an assumed volume for each oxide, which the added thickness mostly repeats.", "zero_of_the_shifts": "The blank only adds HfO₂ to HfO₂, which should shift nothing, yet its vacuum step lies 0.26 ± 0.05 V from that of the stack with no layer, for an unknown cause. So the zero of these shifts is unsure by about that much, and those from the blank were mostly more negative than the measured ones. This layer's mean shift is negative from the blank and positive from the stack with no layer, so the calculation doesn't show which way it moves a threshold.", "cells": 120, "threshold_shift_V": {"mean": -0.177, "standard_error": 0.064}, "added_thickness_angstrom": {"mean": 2.682, "standard_error": 0.024}, "slab_gap_r2SCAN_plus_HSE06_opening_eV": {"mean": 3.69, "standard_error": 0.076}, "energy_per_cation_from_crystalline_oxide_eV": {"mean": 0.621, "standard_error": 0.032}, "single_cells_shifts_V": [-0.75, -0.35, -0.4, -0.54, -0.36, -1.07, -0.6, 0.04, 0.43, -0.72, 0.1, -2.82, -0.4, -0.12, 0.43, -0.23, -0.4, -0.32, 0.58, -0.15, 0.12, 0.36, 0.21, -0.52, -0.59, -0.29, -0.99, 0.2, -0.09, 0.53, -0.37, -0.53, -1.1, -0.23, -0.63, -0.47, -0.72, -0.82, -0.7, -0.33, 0.46, -0.13, -0.26, 0.92, 0.32, 0.13, -0.19, -0.04, 0.85, -0.02, 0.32, 0.43, 0.59, 0.32, 0.21, -0.73, -0.17, -0.91, 0.86, 0.96, 0.29, -0.01, 1.04, 1.77, -0.77, 1.54, -0.66, -0.75, 1.3, -0.12, 0.72, -0.4, -0.19, -0.03, -0.53, -1.07, -0.01, -0.84, -0.35, -0.4, -1.83, -1.1, 0.38, 0.67, -1.11, -0.31, -0.5, 0.95, 0.7, 0.63, 0.51, -0.67, 0.17, -0.28, -0.3, 0.06, -0.03, -1.79, 0.61, -0.25, 0.56, 0.53, -0.61, -0.45, -2.0, -0.24, 0.22, -1.16, -0.53, -0.11, -0.54, 0.3, -0.67, 0.16, 0.16, -1.27, -0.18, -0.71, -0.1, -0.98], "report": "Means over 120 cells, each ± its standard error. Learned potentials melted, quenched and relaxed them, and r²SCAN relaxed their middles further.\nLeft out: 7 because the gap was under 0.2 eV; 1 because an atom of the melt reached an outer face.\nThreshold shift from the blank: −0.18 ± 0.06 V. Single cells scatter by 0.70 V, with quartiles of −0.59, −0.21 and +0.29 V.\nThat is a dipole of −0.06 ± 0.02 D for each added cation, counted positive where the hafnia's side is positive.\nFrom the stack with no layer, the shift would be +0.06 ± 0.07 V. The check against measurements didn't settle which zero is better. The two zeros give opposite signs here.\nFormal ionic charges on the same atoms, with no electronic screening, would give −0.99 ± 0.39 V from the blank.\nIn 3 of the cells, HSE06 at fixed atoms moves the shift by −0.04 ± 0.02 V. That isn't included.\nNo measured shift was compared for Sn.\nMeasured with Ti alone, in other stacks: about +0.25 V for 1 nm of its oxide (Maeng et al., Applied Physics Letters 96, 082905, 2010).\nSn: effective coordination number 4.9, with Sn–O bonds of 2.03 Å. Of its oxygens, 35% also bind Si and 55% Hf. Its depths have a standard deviation of 2.0 Å.\nTi: effective coordination number 4.3, with Ti–O bonds of 1.87 Å. Of its oxygens, 27% also bind Si and 53% Hf. Its depths have a standard deviation of 1.6 Å.\nAgainst the stack with no layer, Si–O–Si bridges change by −2.2 ± 0.2 a cell, and oxygens on just one Si by +4.5 ± 0.4. Against the blank, whose HfO₂ itself opens about two bridges, they change by −0.2 ± 0.2 and +0.4 ± 0.4.\nCells with an O–O bond: 4.\nThickness added to the stack with no layer: +2.68 ± 0.02 Å. The melt was held 2.68 Å taller, by an assumed 36.9 Å³ for each added cation with its oxygen, so this thickness mostly repeats an input.\nGap of the whole slab: 3.69 ± 0.08 eV, against 5.10 in the blank. It is r²SCAN's mean of 2.61 eV, plus the 1.08 eV that HSE06 adds in 3 of the cells.\nIn r²SCAN the highest filled state lies 95% on O, with 31% in the two unmelted outer layers. In r²SCAN the lowest empty state lies 49% on O, 29% on Sn, 16% on Ti, with 2% in the two unmelted outer layers. A state's shares are as our DFT code divides it among the atoms, and another division would give other shares.\nEnergy to take in a cation from SnO₂ (space group 136, relaxed in r²SCAN in VASP) and TiO₂ (space group 136, relaxed in r²SCAN in VASP): +0.62 ± 0.03 eV. It includes what the fast quench leaves in the glass.\nr²SCAN's root mean square force on the melted atoms was 0.23 eV/Å before it relaxed them. The largest force left in a cell has a median of 0.11 eV/Å, and is at most 2.92.", "run_times": ["melt and quench of 2 cells with the learned potential PET-MAD, 64 runs (168 atoms): 2,033 to 5,583 s each on 4 vCPUs (AMD EPYC, Intel Xeon).", "r²SCAN relaxation in our DFT code, 127 runs (168 atoms): 109 to 1,089 s each on 16 vCPUs (AMD EPYC, Intel Xeon).", "HSE06 single point in our DFT code, 3 runs (168 atoms): 490 to 1,494 s each on 16 vCPUs (AMD EPYC, Intel Xeon)."]}